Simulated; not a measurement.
{"formula": "Hg4CdTe5", "space_group": "P3m1", "property": "Bader charges", "method": {"name": "r²SCAN+rVV10, with Bader's analysis of the density", "program": "our DFT code", "known_error": "In our tests on over 100 crystals, our DFT code's and VASP's mean charges of an element differed by 0.01 e in the median, and by about 0.3 e at most, in perchlorates, where our DFT code's match a calculation with all the electrons."}, "notes": ["Sites are numbered by element in the order of the structure's list, and are given only where an element's atoms differ by 0.05 e or more.", "A Bader charge is not an oxidation state: in a salt it's usually smaller, and in an alloy it also counts how the atoms share the space.", "Our own script averages the atoms' charges, and gives any maximum of the density on a bond between two like atoms of a non-metal or metalloid to those atoms.", "Electrons between the atoms, as in an electride, count as an atom's unless the density has a maximum there.", "The values leave out spin–orbit coupling."], "caution": "The crystal's structure or ground state is in some doubt; see the notes after the results.", "values": {"mean_charges_e": {"Hg": 0.18, "Cd": 0.6, "Te": -0.26}, "charges_of_unlike_sites_e": {"Te1": -0.5, "Te2": -0.5, "Te3": -0.17, "Te4": -0.17, "Te5": -0.17, "Te6": -0.29, "Te7": -0.29, "Te8": -0.17, "Te9": -0.17, "Te10": -0.17}, "mean_basin_volumes_Å3": {"Hg": 29.8, "Cd": 24.6, "Te": 40.5}}, "structure": {"cell": {"a": 4.606, "c": 37.833}, "sites": [["Hg", "1a", 0, 0, 0], ["Hg", "1a", 0, 0, 0.1999], ["Hg", "1a", 0, 0, 0.3996], ["Hg", "1a", 0, 0, 0.5996], ["Hg", "1a", 0, 0, 0.7998], ["Hg", "1b", "1/3", "2/3", 0.4995], ["Hg", "1b", "1/3", "2/3", 0.6997], ["Hg", "1b", "1/3", "2/3", 0.8999], ["Cd", "1b", "1/3", "2/3", 0.0997], ["Cd", "1b", "1/3", "2/3", 0.2994], ["Te", "1a", 0, 0, 0.0749], ["Te", "1a", 0, 0, 0.2747], ["Te", "1a", 0, 0, 0.4744], ["Te", "1a", 0, 0, 0.6745], ["Te", "1a", 0, 0, 0.8746], ["Te", "1b", "1/3", "2/3", 0.1745], ["Te", "1b", "1/3", "2/3", 0.3743], ["Te", "1b", "1/3", "2/3", 0.5744], ["Te", "1b", "1/3", "2/3", 0.7745], ["Te", "1b", "1/3", "2/3", 0.9747]], "relaxed_in": "r²SCAN+rVV10", "starting_structure": "a calculated one from the Alexandria database"}, "ground_state": {"method": "r²SCAN+rVV10", "program": "our DFT code", "energy_above_hull_meV_per_atom": 8, "magnetic_order": "none"}, "notes_on_the_results": {"notes": ["The remaining notes are on the crystal's structure and ground state.", "The ground state's bands, in r²SCAN+rVV10, touch or overlap only slightly, and that functional can close a real gap."]}, "run_times": {"this_property": ["Our DFT code, r²SCAN+rVV10 single point with Bader charges (20 atoms, 144 k-points): 43 s on 16 vCPUs (AMD EPYC)."]}}